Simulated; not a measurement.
{"subject": "A step of wet etching: the Si–C bond of Si(OSiH₃)₃–CH₃, attacked in water by HF, with 3 further water molecules", "context": "The cluster is a free molecule that stands for one site of a low-k organosilicate, with no lattice to hold it. The etchant is met in dilute HF. Clusters and etchants are crossed systematically, so this needn't be a workable etch, and one step's rate isn't a film's etch rate.", "cluster_smiles": "[SiH3]O[Si:1](O[SiH3])(O[SiH3])[CH3:2]", "etchant_smiles": "[FH:3]", "numbered_atoms": "1 is the centre, 2 leaves it, and 3 or an atom like it attacks. Protons on N, O, S and halogens are free to move, so the names are of the starting forms.", "total_charge": 0, "method": {"search": "A learned potential (OrbMol-v2), with a correction for the solvent that we fitted to DFT, searched at random for the complexes, intermediates and saddles, with protons passing directly or by way of the other molecules. It kept only paths on which the named etchant breaks the named bond, though a water may bind the centre too, and which leave the cluster's other bonds whole. So an attack by another of the molecules, on another bond or on a capping group may be faster. Most of that search ran on a quicker network that we taught to copy the potential, which then refined the lowest. All structures are closed shells, so no path by way of radicals, or of the solid's own electrons and holes, was searched.", "structures_and_vibrations": "B3LYP-D4 in PySCF, in a C-PCM continuum of water with SMD's radii (but at least 2 Å for metals), then converged the lowest candidates, followed each saddle downhill to both its ends by relaxations in short steps, and gave the vibrations, by differences of its forces. Its basis is def2-SVP on H to F, and def2-TZVP on heavier atoms without the main groups' f functions, with diffuse functions on N, chalcogens and halogens. Every structure, vibration and energy here is from DFT or beyond. ", "energies": "Final energies are single points by PySCF, in the def2-TZVPD basis with density fitting, in SMD's continuum of water at 25 °C, with SMD18's radii for Br and I and at least 2 Å for each metal. Elements past Kr have def2's scalar-relativistic core potentials, and there is no other relativity, no spin–orbit coupling and no counterpoise correction. The second continuum is C-PCM, with 1.2 times the van der Waals radii (1.32 Å for H, and at least 2.4 Å for metals) and no surface tensions. The values in a vacuum are on the same structures. There most ions with two or more negative charges don't bind their last electrons, which only the basis holds in. CCSD(T) is a composite estimate of its basis limit in a vacuum, with ωB97M-V's solvation energy added: Hartree–Fock in quadruple zeta, MP2's correlation extrapolated from triple and quadruple zeta (both by PySCF), and Psi4's DLPNO-CCSD(T) less its local MP2 in triple zeta, with its normal cut-offs, but for a tight one on pairs and looser ones on triples. The bases are jun-cc-pV(n+d)Z for H, B to F and Al to Cl, cc-pwCVnZ for the d block, and aug-cc-pwCVnZ less its highest diffuse shell for the heavier p block, with core potentials from Cu on. The d block's outer cores and the heavier p block's d shells are correlated, and other cores are frozen. On 14 small reactions of ours, the local approximation was 0.014 eV (0.6% of their mean size) from canonical CCSD(T) on average, and at most 0.04 eV (3%), and bound every complex a little too weakly.", "charges_and_bond_orders": "Charges, Wiberg's bond orders (both in intrinsic atomic orbitals) and frontier levels are ωB97M-V's in SMD. Atoms are numbered by their lines in that point's own structure, and angles are in degrees.", "free_energies": "A free energy adds to each method's energy the zero-point and thermal terms of a rigid rotor and harmonic oscillator, with Grimme's free-rotor entropy for soft modes, at 1 mol/L. Each state is the lowest arrangement that was found for it, with no symmetry number or entropy of conformers, so values are for one bond. Changes of conformer and of hydrogen bonds, the moves of protons away from an intermediate's centre or within the reactants' and products' complexes, and a metal's uptake of water are all taken to be fast.", "barriers_and_rates": "The barrier is the largest rise in free energy along the path, from the separate reactants, their complex, or any intermediate that is reached before that rise's top. B3LYP-D4, with estimated thermal terms, judges which minima off the path are so reached. But where such a minimum seemed deep enough to raise the barrier, and its way in lay within about 30 kJ/mol of that top, ωB97M-V at 25 °C settles it for all methods. Every method's barrier is along the path that is lowest by ωB97M-V, which needn't be its own lowest. Rates are Eyring's, with no tunnelling or recrossing. The continuum is that of pure water at 25 °C at every temperature, which is a rough stand-in for a hot or concentrated bath, and its own entropy is counted in the energy. Bringing molecules together costs a gas's entropy here, so a barrier from the separate reactants probably grows too fast with temperature, by roughly 15 kJ/mol in 100 K, and these rates give no reliable activation energy."}, "known_errors": "These calculations missed their check against measurements, in every method. On 31 measured rates of molecules in water, ωB97M-V's barriers are 13 kJ/mol (17%) off on average, which is over a hundredfold in rate. It orders 49 of 53 clearly different pairs of molecules' rates rightly, but its differences are about as far off as the measured ones are large. Against 19 etch rates of Si, Ge and their compounds, each taken as one site's barrier, it's 27 kJ/mol (30%) off, and orders only 16 of 21 clear pairs rightly, so it doesn't predict selectivities. Its 22 activation energies are 30 kJ/mol (51%) too low on average. No molecule tested an oxidation, fluoride's attack on Si, or any bond of Si or Ge but Si–O, and nothing tested HfO₂, ZrO₂, a low-k film or any III–V compound but AlN. In our own tests, three new searches in place of the one, with an earlier and less thorough way of following them up, moved 102 barriers by 4 kJ/mol (6%) on average, 13 of them by over 10, and by at most 26. Converging and vibrating the structures again in a triple-zeta basis on every atom moved 21 smaller cases' barriers by 1.2 kJ/mol (1.4%) on average, and by at most 4. The forces leave out the grid's response. Adding it, on a finer grid, moved 34 structures' free energies by 0.3 kJ/mol on average (0.4% of a typical barrier), and by at most 3.", "separate_reactants": {"about": "The zero of every level is the cluster alone at 1 mol/L, and the etchant together with its waters at 1 mol/L, each in the continuum.", "cluster": {"centre": "Si2", "centre's_charge": 1.84, "centre's_neighbours": [{"atoms": "Si2–C1", "group": "CH₃, which leaves", "length_ang": 1.834, "bond_order": 0.82, "charge": -0.93}, {"atoms": "Si2–O3", "group": "O(Si)", "length_ang": 1.637, "bond_order": 0.72, "charge": -1.01, "hydrogen_bonds_accepted": 0, "angle_from_the_leaving_atom": 111}, {"atoms": "Si2–O5", "group": "O(Si)", "length_ang": 1.637, "bond_order": 0.72, "charge": -1.01, "hydrogen_bonds_accepted": 0, "angle_from_the_leaving_atom": 111}, {"atoms": "Si2–O7", "group": "O(Si)", "length_ang": 1.637, "bond_order": 0.72, "charge": -1.01, "hydrogen_bonds_accepted": 0, "angle_from_the_leaving_atom": 111}], "highest_filled_eV": -10.901, "lowest_empty_eV": 0.839}, "etchant_with_its_waters": {"molecules": "HF + 3 H₂O", "highest_filled_eV": -11.694}}, "mechanism": "direct: no adduct of the new group was found to lie on the path", "lowest_path_found": [{"point": "the reactants' complex", "molecules": "Si₄CH₁₂O₃ + HF + 3 H₂O", "free_energy_at_25_C_kJ_per_mol": {"ωB97M-V": 33.2, "PBE0-D3(BJ)": 30.3, "r²SCAN-D4": 33.8, "LC-ωPBE-D3(BJ)": 30.8, "CCSD(T)": 34.7, "ωB97M-V in C-PCM": 35.8}, "energy_without_thermal_terms_by_ωB97M-V_kJ_per_mol": -21.8, "centre": "Si3", "centre's_charge": 1.83, "centre's_neighbours": [{"atoms": "Si3–C8", "group": "CH₃, which leaves", "length_ang": 1.831, "bond_order": 0.83, "charge": -0.93}, {"atoms": "Si3–O2", "group": "O(Si)", "length_ang": 1.647, "bond_order": 0.71, "charge": -1.0, "hydrogen_bonds_accepted": 1, "angle_from_the_leaving_atom": 110}, {"atoms": "Si3–O4", "group": "O(Si)", "length_ang": 1.629, "bond_order": 0.74, "charge": -1.0, "hydrogen_bonds_accepted": 0, "angle_from_the_leaving_atom": 112}, {"atoms": "Si3–O6", "group": "O(Si)", "length_ang": 1.65, "bond_order": 0.7, "charge": -1.0, "hydrogen_bonds_accepted": 1, "angle_from_the_leaving_atom": 111}]}, {"point": "saddle 1", "what": "Between the two ends of its descents, Si3–F9 forms, Si3–C8 breaks, H27 moves from O10 to C8, H28 moves from O11 to O10, H29 moves from O12 to O11 and H31 moves from F9 to O12.", "unstable_mode_per_cm": "1233i", "that_mode_mostly_changes": ["O10–H27", "C8–H27"], "free_energy_at_25_C_kJ_per_mol": {"ωB97M-V": 174.9, "PBE0-D3(BJ)": 176.0, "r²SCAN-D4": 158.5, "LC-ωPBE-D3(BJ)": 178.4, "CCSD(T)": 187.1, "ωB97M-V in C-PCM": 182.0}, "energy_without_thermal_terms_by_ωB97M-V_kJ_per_mol": 114.0, "centre": "Si3", "centre's_charge": 1.85, "centre's_neighbours": [{"atoms": "Si3–C8", "group": "CH₄, which leaves", "length_ang": 2.044, "bond_order": 0.46, "charge": -0.87}, {"atoms": "Si3–O2", "group": "O(Si)", "length_ang": 1.663, "bond_order": 0.69, "charge": -1.0, "hydrogen_bonds_accepted": 0, "angle_from_the_leaving_atom": 117}, {"atoms": "Si3–O4", "group": "O(Si)", "length_ang": 1.657, "bond_order": 0.7, "charge": -1.0, "hydrogen_bonds_accepted": 0, "angle_from_the_leaving_atom": 126}, {"atoms": "Si3–O6", "group": "O(Si)", "length_ang": 1.71, "bond_order": 0.59, "charge": -1.03, "hydrogen_bonds_accepted": 0, "angle_from_the_leaving_atom": 88}, {"atoms": "Si3–F9", "group": "F", "length_ang": 1.739, "bond_order": 0.46, "charge": -0.6, "hydrogen_bonds_accepted": 1, "angle_from_the_leaving_atom": 83}], "other_changing_bonds": [{"atoms": "C8–H27", "length_ang": 1.337, "bond_order": 0.44}, {"atoms": "O10–H27", "length_ang": 1.312, "bond_order": 0.33}]}, {"point": "the products' complex", "molecules": "Si₄H₉O₃F + CH₄ + 3 H₂O", "free_energy_at_25_C_kJ_per_mol": {"ωB97M-V": -71.2, "PBE0-D3(BJ)": -54.5, "r²SCAN-D4": -67.7, "LC-ωPBE-D3(BJ)": -62.1, "CCSD(T)": -72.5, "ωB97M-V in C-PCM": -70.9}, "energy_without_thermal_terms_by_ωB97M-V_kJ_per_mol": -122.6, "centre": "Si3", "centre's_charge": 1.99, "centre's_neighbours": [{"atoms": "Si3–C8", "group": "CH₄, which leaves", "length_ang": 3.814, "bond_order": 0, "charge": -0.67}, {"atoms": "Si3–O2", "group": "O(Si)", "length_ang": 1.622, "bond_order": 0.73, "charge": -1.0, "hydrogen_bonds_accepted": 1}, {"atoms": "Si3–O4", "group": "O(Si)", "length_ang": 1.601, "bond_order": 0.76, "charge": -1.01, "hydrogen_bonds_accepted": 0}, {"atoms": "Si3–O6", "group": "O(Si)", "length_ang": 1.603, "bond_order": 0.76, "charge": -1.01, "hydrogen_bonds_accepted": 0}, {"atoms": "Si3–F9", "group": "F", "length_ang": 1.609, "bond_order": 0.62, "charge": -0.58, "hydrogen_bonds_accepted": 0}]}], "barrier": {"at_25_C_kJ_per_mol": {"ωB97M-V": 174.9, "PBE0-D3(BJ)": 176.0, "r²SCAN-D4": 158.5, "LC-ωPBE-D3(BJ)": 178.4, "CCSD(T)": 187.1, "ωB97M-V in C-PCM": 182.0}, "range_over_the_methods_kJ_per_mol": 28.6, "that_range_as_percent_of_ωB97M-V's_barrier": 16, "by_ωB97M-V_it_runs": "from the separate reactants to saddle 1", "its_parts_by_ωB97M-V_kJ_per_mol": {"energy_in_a_vacuum": 134.7, "the_continuum": -20.7, "zero_point_energy": 2.0, "thermal_enthalpy": -3.0, "minus_T_times_entropy": 61.8}, "the_same_rise_by_the_structures'_B3LYP-D4_kJ_per_mol": 195.6}, "rates": [{"celsius": 25, "barrier_by_ωB97M-V_kJ_per_mol": 174.9, "log10_of_the_rate_per_second_with_1_mol_per_L_of_etchant": {"ωB97M-V": -17.8, "PBE0-D3(BJ)": -18.0, "r²SCAN-D4": -15.0, "LC-ωPBE-D3(BJ)": -18.5, "CCSD(T)": -20.0, "ωB97M-V in C-PCM": -19.1}, "log10_of_the_dilute_rate_constant_from_the_separate_reactants_by_ωB97M-V_L_per_mol_s": -17.8}, {"celsius": 80, "barrier_by_ωB97M-V_kJ_per_mol": 186.0, "log10_of_the_rate_per_second_with_1_mol_per_L_of_etchant": {"ωB97M-V": -14.6, "PBE0-D3(BJ)": -14.8, "r²SCAN-D4": -12.2, "LC-ωPBE-D3(BJ)": -15.2, "CCSD(T)": -16.5, "ωB97M-V in C-PCM": -15.7}}], "another_path": {"mechanism": "associative: the centre takes a new group, and the bond breaks afterwards", "points": ["the reactants' complex", {"point": "saddle 2", "what": "Between the two ends of its descents, Si3–F9 forms, H28 moves from O11 to O10 and H29 moves from F9 to O11.", "unstable_mode_per_cm": "484i", "that_mode_mostly_changes": ["O10–H28", "O11–H28"], "free_energy_at_25_C_kJ_per_mol": {"ωB97M-V": 68.1, "PBE0-D3(BJ)": 71.4, "r²SCAN-D4": 60.0, "LC-ωPBE-D3(BJ)": 70.3, "CCSD(T)": 83.7, "ωB97M-V in C-PCM": 81.0}, "energy_without_thermal_terms_by_ωB97M-V_kJ_per_mol": 6.4, "note": "By ωB97M-V, with the thermal terms, it lies under a neighbouring minimum, and so is no barrier from that side.", "centre": "Si3", "centre's_charge": 1.78, "centre's_neighbours": [{"atoms": "Si3–C8", "group": "CH₃, which leaves", "length_ang": 1.866, "bond_order": 0.79, "charge": -0.91}, {"atoms": "Si3–O2", "group": "O(Si)", "length_ang": 1.673, "bond_order": 0.69, "charge": -1.01, "hydrogen_bonds_accepted": 0, "angle_from_the_leaving_atom": 122}, {"atoms": "Si3–O4", "group": "O(Si)", "length_ang": 1.748, "bond_order": 0.55, "charge": -1.03, "hydrogen_bonds_accepted": 0, "angle_from_the_leaving_atom": 95}, {"atoms": "Si3–O6", "group": "O(Si)", "length_ang": 1.698, "bond_order": 0.64, "charge": -0.99, "hydrogen_bonds_accepted": 1, "angle_from_the_leaving_atom": 120}, {"atoms": "Si3–F9", "group": "F", "length_ang": 1.875, "bond_order": 0.36, "charge": -0.61, "hydrogen_bonds_accepted": 1, "angle_from_the_leaving_atom": 90}], "other_changing_bonds": [{"atoms": "F9–H29", "length_ang": 1.511, "bond_order": 0.15}, {"atoms": "O10–H28", "length_ang": 1.216, "bond_order": 0.41}, {"atoms": "O11–H28", "length_ang": 1.2, "bond_order": 0.43}]}, {"point": "intermediate 1", "what": "an adduct", "molecules": "Si₄CH₁₂O₃F⁻ + H₃O⁺ + 2 H₂O", "free_energy_at_25_C_kJ_per_mol": {"ωB97M-V": 69.1, "PBE0-D3(BJ)": 73.8, "r²SCAN-D4": 64.4, "LC-ωPBE-D3(BJ)": 73.3, "CCSD(T)": 78.4, "ωB97M-V in C-PCM": 80.7}, "energy_without_thermal_terms_by_ωB97M-V_kJ_per_mol": -1.7, "centre": "Si3", "centre's_charge": 1.8, "centre's_neighbours": [{"atoms": "Si3–C8", "group": "CH₃, which leaves", "length_ang": 1.869, "bond_order": 0.78, "charge": -0.91}, {"atoms": "Si3–O2", "group": "O(Si)", "length_ang": 1.699, "bond_order": 0.65, "charge": -0.99, "hydrogen_bonds_accepted": 1, "angle_from_the_leaving_atom": 120}, {"atoms": "Si3–O4", "group": "O(Si)", "length_ang": 1.812, "bond_order": 0.48, "charge": -0.98, "hydrogen_bonds_accepted": 1, "angle_from_the_leaving_atom": 94}, {"atoms": "Si3–O6", "group": "O(Si)", "length_ang": 1.677, "bond_order": 0.67, "charge": -1.0, "hydrogen_bonds_accepted": 0, "angle_from_the_leaving_atom": 123}, {"atoms": "Si3–F9", "group": "F", "length_ang": 1.781, "bond_order": 0.43, "charge": -0.64, "hydrogen_bonds_accepted": 0, "angle_from_the_leaving_atom": 90}]}, {"point": "saddle 3", "what": "Between the two ends of its descents, Si3–C8 breaks, H26 moves from O10 to C8 and H27 moves from O11 to O10.", "unstable_mode_per_cm": "1252i", "that_mode_mostly_changes": ["O10–H26", "C8–H26"], "free_energy_at_25_C_kJ_per_mol": {"ωB97M-V": 178.1, "PBE0-D3(BJ)": 179.0, "r²SCAN-D4": 161.2, "LC-ωPBE-D3(BJ)": 181.3, "CCSD(T)": 191.4, "ωB97M-V in C-PCM": 186.1}, "energy_without_thermal_terms_by_ωB97M-V_kJ_per_mol": 113.2, "centre": "Si3", "centre's_charge": 1.85, "centre's_neighbours": [{"atoms": "Si3–C8", "group": "CH₄, which leaves", "length_ang": 2.047, "bond_order": 0.46, "charge": -0.87}, {"atoms": "Si3–O2", "group": "O(Si)", "length_ang": 1.698, "bond_order": 0.61, "charge": -1.03, "hydrogen_bonds_accepted": 0, "angle_from_the_leaving_atom": 87}, {"atoms": "Si3–O4", "group": "O(Si)", "length_ang": 1.676, "bond_order": 0.67, "charge": -0.98, "hydrogen_bonds_accepted": 1, "angle_from_the_leaving_atom": 128}, {"atoms": "Si3–O6", "group": "O(Si)", "length_ang": 1.664, "bond_order": 0.69, "charge": -1.0, "hydrogen_bonds_accepted": 0, "angle_from_the_leaving_atom": 117}, {"atoms": "Si3–F9", "group": "F", "length_ang": 1.728, "bond_order": 0.48, "charge": -0.62, "hydrogen_bonds_accepted": 0, "angle_from_the_leaving_atom": 83}], "other_changing_bonds": [{"atoms": "C8–H26", "length_ang": 1.342, "bond_order": 0.44}, {"atoms": "O10–H26", "length_ang": 1.305, "bond_order": 0.34}]}, "the products' complex"], "barrier_at_25_C_kJ_per_mol": {"ωB97M-V": 178.1, "PBE0-D3(BJ)": 179.0, "r²SCAN-D4": 161.2, "LC-ωPBE-D3(BJ)": 181.3, "CCSD(T)": 191.4, "ωB97M-V in C-PCM": 186.1}}, "net_reaction": {"about": "That bond's reaction with the neutral reagent, between separate molecules in the continuum with no explicit water, each at 1 mol/L but for water, which is pure. Against eight measured equilibria, ωB97M-V's net reactions are 28 kJ/mol (109%) too favourable for the four in which HF replaces a borate's OH, and 6 (47%) off on average for the rest. Against the NBS tables (Wagman et al., J. Phys. Chem. Ref. Data 11, Suppl. 2, 1982), ωB97M-V in SMD hydrates a lone HF 14 kJ/mol (43%) too weakly, and a water 4 kJ/mol (16%) too strongly, which by itself makes the side with HF too high.", "smiles": "C[Si](O[SiH3])(O[SiH3])O[SiH3] + F >> C + F[Si](O[SiH3])(O[SiH3])O[SiH3]", "free_energy_at_25_C_kJ_per_mol": {"ωB97M-V": -127.2, "PBE0-D3(BJ)": -119.4, "r²SCAN-D4": -133.6, "LC-ωPBE-D3(BJ)": -120.0, "CCSD(T)": -130.6, "ωB97M-V in C-PCM": -133.4}, "energy_without_thermal_terms_by_ωB97M-V_kJ_per_mol": -124.4}, "other_saddles_or_held_points": {"about": "These are the structures' own B3LYP-D4 energies, with no thermal terms, above the reactants' complex. None is on the paths above.", "list": [{"between": ["the reactants' complex", "an adduct"], "is_a_saddle": true, "energy_kJ_per_mol": 85.7, "changing_bonds_ang": ["Si–F 1.92", "O–H 1.48", "F–H 1.60", "O–H 1.05"]}, {"between": ["the products' complex", "a side reaction's product"], "is_a_saddle": true, "energy_kJ_per_mol": 166.2, "changing_bonds_ang": ["Si–C 2.06", "C–H 1.32", "O–H 1.33"]}]}, "starts_in_the_search": 8178, "series": ["Si–CH₃, with OH or OSiH₃ on the centre, in which what changes is the number of OSiH₃ groups on the centre", "Si(OSiH₃)₃–CH₃ with each etchant"], "structures_ang": {"the separate cluster": ["C -0.436 2.514 -1.015", "Si -0.142 0.832 -0.345", "O -1.552 0.116 0.077", "Si -2.288 -0.923 1.121", "O 0.814 0.897 0.982", "Si 1.932 0.108 1.898", "O 0.594 -0.116 -1.459", "Si 0.783 -1.652 -2.021", "H 0.515 2.979 -1.320", "H -0.908 3.155 -0.255", "H -1.099 2.469 -1.893", "H -1.984 -0.538 2.520", "H -1.806 -2.304 0.877", "H -3.748 -0.852 0.884", "H 2.375 1.025 2.972", "H 1.325 -1.108 2.493", "H 3.090 -0.284 1.059", "H -0.543 -2.267 -2.273", "H 1.557 -1.586 -3.281", "H 1.519 -2.465 -1.022"], "the reactants' complex": ["Si 0.170 -2.352 1.063", "O 0.706 -0.935 0.372", "Si 0.267 -0.008 -0.917", "O 0.667 -0.785 -2.291", "Si 1.280 -2.123 -3.034", "O -1.380 0.088 -0.889", "Si -2.625 -0.321 -1.914", "C 1.037 1.649 -0.807", "F 0.225 4.313 2.138", "O -2.165 0.872 1.744", "O 2.191 0.526 2.328", "O -0.008 2.038 2.936", "H 1.349 -3.051 1.617", "H -0.489 -3.181 0.026", "H -0.792 -2.033 2.142", "H 0.200 -2.777 -3.809", "H 1.805 -3.061 -2.013", "H 2.371 -1.704 -3.944", "H -2.512 0.455 -3.171", "H -2.570 -1.770 -2.213", "H -3.883 0.013 -1.213", "H 0.761 2.252 -1.685", "H 0.698 2.174 0.099", "H 2.135 1.565 -0.772", "H 0.130 3.353 2.455", "H -1.956 0.607 0.825", "H -2.376 0.040 2.196", "H 2.903 1.059 1.942", "H 1.832 0.008 1.580", "H 0.798 1.504 2.720", "H -0.769 1.586 2.488"], "saddle 1": ["Si -2.317 0.086 2.690", "O -1.923 0.331 1.111", "Si -0.636 -0.039 0.124", "O 0.670 0.979 0.167", "Si 1.045 2.361 -0.649", "O -1.338 0.669 -1.266", "Si -2.799 1.326 -1.597", "C -0.718 -1.833 -0.851", "F 0.085 -0.999 1.381", "O 1.532 -0.996 -1.880", "O 3.586 -0.477 -0.360", "O 2.638 -0.524 2.185", "H -1.276 0.631 3.596", "H -3.593 0.801 2.933", "H -2.509 -1.357 2.976", "H -0.033 3.372 -0.519", "H 2.281 2.897 -0.030", "H 1.301 2.104 -2.086", "H -2.802 1.713 -3.031", "H -3.902 0.356 -1.370", "H -3.066 2.541 -0.785", "H -1.678 -1.794 -0.296", "H -0.228 -2.739 -0.473", "H -1.040 -1.927 -1.898", "H 4.304 -1.121 -0.459", "H 1.737 -1.790 -2.401", "H 0.420 -1.238 -1.226", "H 2.331 -0.833 -1.275", "H 3.315 -0.525 0.594", "H 2.918 -1.280 2.723", "H 1.696 -0.695 1.973"], "the products' complex": ["Si -1.855 -1.457 -2.259", "O -1.770 -0.656 -0.800", "Si -1.049 0.625 -0.114", "O -0.268 0.206 1.219", "Si 1.048 -0.048 2.179", "O -0.193 1.486 -1.160", "Si 1.219 1.808 -1.956", "C 0.539 3.737 1.415", "F -2.255 1.576 0.365", "O -2.003 -2.765 1.227", "O 1.258 -1.275 -1.054", "O 0.505 -3.548 0.346", "H -3.280 -1.483 -2.663", "H -1.364 -2.837 -2.071", "H -1.054 -0.742 -3.275", "H 1.209 -1.502 2.398", "H 2.260 0.511 1.542", "H 0.802 0.627 3.474", "H 1.140 3.214 -2.413", "H 1.351 0.914 -3.128", "H 2.373 1.644 -1.048", "H -0.125 3.153 2.069", "H 0.866 4.644 1.943", "H -0.003 4.017 0.501", "H 1.573 -1.565 -1.922", "H -1.987 -2.411 2.130", "H 1.417 3.133 1.149", "H 1.011 -2.107 -0.586", "H -2.081 -1.979 0.656", "H 1.092 -3.611 1.114", "H -0.376 -3.312 0.724"], "saddle 2": ["Si 0.286 1.784 2.094", "O -0.656 1.145 0.907", "Si -0.344 0.868 -0.713", "O 1.251 1.574 -0.595", "Si 2.707 1.210 -1.219", "O 0.290 -0.650 -1.134", "Si -0.355 -1.889 -2.020", "C -0.944 2.026 -2.048", "F -2.010 0.009 -0.728", "O -0.719 -1.901 2.592", "O -2.683 -1.312 1.315", "O 1.423 -1.801 1.122", "H 0.626 3.205 1.839", "H -0.518 1.719 3.341", "H 1.534 1.013 2.313", "H 3.333 0.032 -0.559", "H 3.612 2.373 -1.019", "H 2.640 0.926 -2.680", "H 0.790 -2.696 -2.507", "H -1.114 -1.376 -3.185", "H -1.224 -2.761 -1.195", "H -1.983 1.860 -2.362", "H -0.842 3.066 -1.695", "H -0.289 1.929 -2.929", "H -3.250 -0.746 1.865", "H -0.806 -2.815 2.908", "H 0.125 -1.865 2.026", "H -1.702 -1.602 1.943", "H -2.420 -0.762 0.506", "H 2.094 -1.225 1.521", "H 1.147 -1.340 0.297"], "intermediate 1": ["Si 2.905 0.211 1.024", "O 1.374 -0.181 0.516", "Si 0.039 0.850 0.319", "O -1.066 -0.585 0.243", "Si -1.977 -1.152 1.498", "O -0.767 1.329 1.709", "Si -0.583 2.534 2.811", "C -0.426 1.471 -1.381", "F 1.153 2.223 0.531", "O -0.835 -2.093 -1.732", "O -0.706 -0.867 -4.021", "O 1.527 -2.563 -0.868", "H 3.607 -1.089 1.179", "H 2.898 0.895 2.337", "H 3.647 1.017 0.028", "H -3.145 -0.290 1.801", "H -2.494 -2.476 1.060", "H -1.182 -1.359 2.733", "H 0.721 2.450 3.512", "H -1.667 2.365 3.811", "H -0.719 3.875 2.191", "H -1.302 0.964 -1.807", "H -0.627 2.553 -1.346", "H 0.426 1.329 -2.068", "H -1.008 -1.411 -0.948", "H -0.804 -1.596 -2.618", "H 0.109 -2.417 -1.515", "H -0.661 0.093 -3.881", "H -1.497 -1.003 -4.568", "H 1.474 -1.761 -0.291", "H 1.585 -3.317 -0.261"], "saddle 3": ["Si -1.222 -1.228 -2.263", "O -0.726 -0.873 -0.747", "Si 0.742 -0.370 -0.058", "O 0.278 1.238 0.039", "Si 1.041 2.567 0.671", "O 1.667 -0.768 -1.382", "Si 3.270 -0.732 -1.754", "C 0.462 -1.839 1.341", "F 2.152 -0.029 0.882", "O -0.955 0.032 2.493", "O -3.262 0.403 1.331", "O -2.314 1.783 -0.801", "H -2.698 -1.382 -2.235", "H -0.877 -0.157 -3.233", "H -0.630 -2.503 -2.746", "H 2.345 2.802 0.008", "H 1.235 2.447 2.134", "H 0.143 3.714 0.396", "H 3.396 -1.160 -3.168", "H 3.828 0.636 -1.613", "H 4.040 -1.666 -0.897", "H -0.440 -2.465 1.371", "H 1.064 -1.916 2.256", "H 1.087 -2.330 0.567", "H -1.105 -0.413 3.343", "H -0.217 -0.763 1.767", "H -1.869 0.143 2.061", "H -3.012 0.917 0.518", "H -3.642 -0.426 1.003", "H -1.372 1.595 -0.579", "H -2.409 2.743 -0.707"]}, "run_times": ["search by a learned potential (OrbMol-v2) plus a model of solvation (31 atoms): 1,080 s on 32 vCPUs (AMD EPYC).", "convergence of saddles, with the descents to their ends, by B3LYP-D4 in C-PCM water, in PySCF, 5 runs (31 atoms): 682 to 2,453 s each on 16 vCPUs (AMD EPYC, Intel Xeon).", "relaxation of the lowest candidates by B3LYP-D4 in C-PCM water, in PySCF, 3 runs (31 atoms): 473 to 688 s each on 16 vCPUs (AMD EPYC).", "vibrations by B3LYP-D4 in C-PCM water, in PySCF, 6 runs (31 atoms): 756 to 1,058 s each on 32 vCPUs (AMD EPYC, Intel Xeon).", "search by a learned potential (OrbMol-v2) plus a model of solvation, 3 runs (11 to 20 atoms): 192 to 353 s each on 16 vCPUs (AMD EPYC).", "relaxation of the lowest candidates by B3LYP-D4 in C-PCM water, in PySCF, 2 runs (17 to 20 atoms): 205 to 213 s each on 8 vCPUs (AMD EPYC).", "vibrations by B3LYP-D4 in C-PCM water, in PySCF, 2 runs (17 to 20 atoms): 227 to 328 s each on 16 vCPUs (AMD EPYC).", "relaxation of the lowest candidates by B3LYP-D4 in C-PCM water, in PySCF, 3 runs (2 to 11 atoms): 12 to 117 s each on 4 vCPUs (AMD EPYC).", "vibrations by B3LYP-D4 in C-PCM water, in PySCF, 3 runs (2 to 11 atoms): 7 to 113 s each on 4 vCPUs (AMD EPYC).", "search by a learned potential (OrbMol-v2) plus a model of solvation, 2 runs (2 to 5 atoms): 11 to 12 s each on 4 vCPUs (AMD EPYC).", "def2-TZVPD single points in PySCF, in four functionals in SMD water, and in ωB97M-V also in C-PCM and a vacuum, 6 runs (31 atoms): 547 to 674 s each on 8 vCPUs (AMD EPYC).", "def2-TZVPD single points in PySCF, in four functionals in SMD water, and in ωB97M-V also in C-PCM and a vacuum, 5 runs (2 to 20 atoms): 11 to 327 s each on 4 vCPUs (AMD EPYC)."]}